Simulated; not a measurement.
{"formula": "Pd8AgBi2", "space_group": "Immm", "property": "optical response and colour of a metal", "method": {"name": "r²SCAN", "program": "dft", "known_error": "In our tests on 21 metals, its reflectance near 633 nm missed the measured one by 4 percentage points in the median, but by 19 to 28 in copper, TiN and AuAl₂, and in an earlier test by 38 in VN."}, "notes": ["The spectrum is that of independent particles, without local fields or spin–orbit coupling. The free electrons' damping isn't calculated, but taken as 0.1 eV. The transitions between bands are smeared by 0.1 eV, and their lifetimes, which would smooth peaks and dips, are left out.", "A reflectance is a flat surface's at normal incidence, and the colour is that of its mirror reflection in daylight. They and ε are means over polarisations. The film is free-standing and has that mean ε, and the sunlight is AM1.5G. The sphere is far smaller than the wavelength, and a value for a range is a mean over photon energy.", "The lowest plasmon is taken as the first energy at which ε₁ rises through zero with an ε₂ under 2, or under 5 if that zero is sharp."], "structure": {"cell": {"a": 4.092, "b": 7.829, "c": 11.981}, "sites": [["Pd", "4g", 0, 0.2537, 0], ["Pd", "4i", 0, 0, 0.1629], ["Pd", "8l", 0, 0.2456, 0.3375], ["Ag", "2b", 0, 0.5, 0.5], ["Bi", "4j", 0.5, 0, 0.3352]], "relaxed_in": "r²SCAN", "starting_structure": "a calculated one from the Alexandria database"}, "values": {"unscreened_plasma_energy_of_free_electrons_eV": 4.48, "least_unscreened_plasma_energy_over_polarisations_eV": 4.12, "polarisation_of_plasmon_and_onset": "along b", "lowest_plasmon_eV": null, "interband_onset_eV": null, "reflectance_percent": {"450 nm": 58, "550 nm": 62, "633 nm": 66, "650 nm": 66}, "permittivity_at_633_nm": {"ε1": -11, "ε2": 20}, "interband_ε2": {"0.5 eV": 76, "0.75 eV": 44, "1 eV": 36, "1.25 eV": 37, "1.5 eV": 33, "2 eV": 19, "3 eV": 9.7, "5 eV": 6.2}, "plasmonic_quality_−ε1/ε2_at_633_nm": 0.53, "colour_CIELAB": {"L*": 83, "a*": 1, "b*": 4, "C*": 4}, "sunlight_absorbed_by_an_opaque_piece_percent": 35, "daylight_through_a_10_nm_film_percent": 24, "width_of_hyperbolic_range_eV": 0.0, "absorption_of_a_small_sphere_in_water_um2_per_um3": {"400 to 700 nm": 19, "700 to 1350 nm": 4.1}, "mean_interband_ε2_from_800_to_2500_nm": 41}, "ground_state": {"method": "r²SCAN", "program": "dft", "energy_above_hull_meV_per_atom": 22, "magnetic_order": "none"}, "notes_on_the_results": {"notes": ["The free electrons' plasma energy is 4.48 eV (4.2 along a, 5.1 along b and 4.1 along c). The plasmon is given for light polarised along b, where the crystal conducts best. That polarisation's ε₁ first rises through zero at 8.50 eV, but with an ε₂ of 2.4 that is too damped to count as a plasmon. With such a loss a zero counts only if its width is under a fifth of its energy, and this one's width is 3.00 eV. That polarisation has no plasmon up to 24 eV.", "For light polarised along b, the ε₂ of the transitions between bands is already over 1 at 0.3 eV, the lowest energy that is looked at, so no onset is given.", "At 633 nm, depending on the polarisation, it reflects 67% along a, 67% along b and 64% along c, a contrast of 3 points.", "The absorption of a small sphere of it in water has no strong, clear peak between 0.5 and 5 eV, but rises to 72 μm² per μm³ by 5 eV. The sphere's plasmon needs ε₁ near −3.5 and a small ε₂.", "From 7.28 eV to 8 eV, the highest that is looked at, ε₁ is negative for one polarisation and positive for another. But to count as hyperbolic it has to be larger in size than ε₂ in both, and no such range is 0.05 eV wide. Within that stretch it comes nearest at 7.99 eV, where ε is 0.25 + 2.9i along a, −0.33 + 2.9i along b and 0.15 + 3.0i along c."]}, "run_times": {"this_property": ["r²SCAN single point with independent-particle optics (11 atoms, 324 k-points, 162-point k-mesh for the optics, 195 bands, k·p interpolation between the k-points): 2.7 min on 4 vCPUs (AMD EPYC)."]}}